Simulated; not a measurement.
{"formula": "Au4In2Ge", "space_group": "P-1", "property": "orbital make-up of the electronic states", "method": {"name": "r²SCAN, with Löwdin's projections of the states", "program": "our DFT code", "known_error": "In our tests on 61 crystals, our DFT code and VASP agreed within 0.05 eV on a centre and 1 point on a share nine times in ten, but another choice of orbitals often changes a share by 10 to 60% of itself, and typically moves a centre by 0.1 eV, or by 0.3 for an early metal's d and 0.7 for a metal's p."}, "notes": ["Our DFT code projects the states on free atoms' orbitals, made orthogonal by Löwdin's method, and our own script averages over energy, so counts and shares are approximate.", "A shell's centre is the mean energy of the middle 80% of its filled states, over all its element's atoms, and its marks are the means around their 10% and 90% points. Its count includes its share of the bonds, so a formally empty shell has one too.", "Energies are from the Fermi level, and states are counted down to −12 eV, or −17 for In 5s, In 5p, Ge 4s and Ge 4p. A shell may have gaps between its marks, so its centre is a mean and needn't be a level. Weight in a distant band can pull a mark far out, and the centre too.", "Densities of states are of both spins, and are converged to about 5%, except beside narrow peaks and in dips. Those at the Fermi level are averaged over about 0.1 eV, so beside a steep edge they take in its tail.", "The rest of the states lies in shells that aren't named, such as most elements' outer s, or in no orbital, as between the atoms. Most metals' empty p shells aren't projected on, so their neighbours' counts and shares take in part of that weight.", "These states are calculated without spin–orbit coupling, which would split Au 5d and In 5p."], "structure": {"cell": {"a": 6.143, "b": 6.955, "c": 6.944, "alpha": 84.72, "beta": 89.4, "gamma": 87.13}, "sites": [["Au", "2i", 0.0132, 0.3302, 0.389], ["Au", "2i", 0.1848, 0.9092, 0.8932], ["Au", "2i", 0.318, 0.5054, 0.8651], ["Au", "2i", 0.404, 0.8165, 0.5502], ["In", "2i", 0.2349, 0.6604, 0.2335], ["In", "2i", 0.3072, 0.1737, 0.134], ["Ge", "2i", 0.2679, 0.2179, 0.6651]], "relaxed_in": "r²SCAN", "starting_structure": "a calculated one from the Alexandria database"}, "values": {"filled_shells": {"Au 5d": {"electrons_per_atom": 9.6, "centre_eV": -4.77, "lower_mark_eV": -6.3, "upper_mark_eV": -3.2}, "In 5s": {"electrons_per_atom": 1.4, "centre_eV": -5.26, "lower_mark_eV": -8.3, "upper_mark_eV": -1.0}, "In 5p": {"electrons_per_atom": 2.0, "centre_eV": -3.79, "lower_mark_eV": -8.0, "upper_mark_eV": -0.5}, "Ge 4s": {"electrons_per_atom": 1.6, "centre_eV": -8.44, "lower_mark_eV": -10.5, "upper_mark_eV": -1.9}, "Ge 4p": {"electrons_per_atom": 2.8, "centre_eV": -3.67, "lower_mark_eV": -7.1, "upper_mark_eV": -0.6}}, "states_at_the_fermi_level_per_eV_per_atom": 0.34, "mean_states_per_eV_per_atom_in_ranges_from_the_fermi_level": {"−1.5 to 0 eV": 0.36, "−0.3 to 0 eV": 0.35, "0 to 0.3 eV": 0.31, "0 to 1.5 eV": 0.31}, "shares_at_the_fermi_level_percent": {"In 5p": 31, "Ge 4p": 19, "Au 5d": 16, "In 5s": 11, "Ge 4s": 4, "the rest": 20}, "states_at_the_fermi_level_per_eV_per_atom_of_its_element": {"Au 5d": 0.092, "In 5s": 0.13, "In 5p": 0.37, "Ge 4s": 0.086, "Ge 4p": 0.45}}, "ground_state": {"method": "r²SCAN", "program": "our DFT code", "energy_above_hull_meV_per_atom": 60, "magnetic_order": "none"}, "notes_on_the_results": {"notes": ["Within 1.5 eV of the Fermi level the density of states, per eV and atom and averaged over about 0.1 eV, is highest (0.41) at −1.45 eV. Within 1.5 eV of the Fermi level it is lowest (0.29) at +0.60 eV."]}, "run_times": {"this_property": ["Our DFT code, r²SCAN single point with density of states (14 atoms, 150 k-points, 1,100-point k-mesh for the density of states): 3.2 min on 16 vCPUs (Intel Xeon)."]}}